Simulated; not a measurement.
{"formula": "BiSbTe2", "space_group": "P3m1", "property": "relaxed structure and formation energy", "method": {"name": "r²SCAN+rVV10", "program": "dft", "known_error": "On layered crystals in our tests, it missed measured formation enthalpies by 0.08 eV per atom and volumes by 1.9% on average. Its competing phases and elements may have used one too. Put on one zero, their energies agreed within 0.13 meV per atom in nine of ten, but about one magnetic run in fifty ended in another state."}, "notes": ["The hull is built from a list of measured and predicted phases of these elements, in the same method. Most of those were relaxed by a learned potential and then loosely by DFT, which in a few left the potential's cell as it was.", "Without spin–orbit coupling, which lowers free atoms of Tl, Pb, Bi and Po, the cohesive energy is too high.", "A label such as Bi1 counts that element's sites, in the structure's order.", "The formation energy is relative to rhombohedral Bi, rhombohedral Sb and trigonal Te.", "Our list of phases has no other structure of this formula, so none was compared.", "The relaxed crystal is itself among the listed phases, one from the Materials Project."], "caution": "Some of these results are doubtful; see the notes after them.", "structure": {"cell": {"a": 4.308, "c": 25.653}, "sites": [["Bi", "1a", 0, 0, 0], ["Bi", "1a", 0, 0, 0.2541], ["Bi", "1b", "1/3", "2/3", 0.5958], ["Sb", "1a", 0, 0, 0.4152], ["Sb", "1a", 0, 0, 0.8389], ["Sb", "1c", "2/3", "1/3", 0.6594], ["Te", "1b", "1/3", "2/3", 0.0686], ["Te", "1b", "1/3", "2/3", 0.3376], ["Te", "1b", "1/3", "2/3", 0.7734], ["Te", "1c", "2/3", "1/3", 0.1858], ["Te", "1c", "2/3", "1/3", 0.4812], ["Te", "1c", "2/3", "1/3", 0.9179]], "relaxed_in": "r²SCAN+rVV10", "before_relaxation": {"source": "a calculated one from the Materials Project", "space_group": "P3m1", "cell": {"a": 4.377, "c": 25.18}, "sites": [["Bi", "1a", 0, 0, 0], ["Bi", "1a", 0, 0, 0.2528], ["Bi", "1b", "1/3", "2/3", 0.5951], ["Sb", "1a", 0, 0, 0.4179], ["Sb", "1a", 0, 0, 0.8347], ["Sb", "1c", "2/3", "1/3", 0.6599], ["Te", "1b", "1/3", "2/3", 0.0701], ["Te", "1b", "1/3", "2/3", 0.3386], ["Te", "1b", "1/3", "2/3", 0.7678], ["Te", "1c", "2/3", "1/3", 0.1833], ["Te", "1c", "2/3", "1/3", 0.4852], ["Te", "1c", "2/3", "1/3", 0.9158]]}}, "values": {"formation_energy_eV_per_atom": -0.144, "energy_above_hull_meV_per_atom": 51, "cohesive_energy_eV_per_atom": 2.73, "band_gap_eV": 0.0, "states_at_fermi_level_per_eV_per_atom": 0.006, "unenhanced_sommerfeld_coefficient_mJ_per_K2_per_mol_of_atoms": 0.015, "density_g_per_cm3": 7.08, "volume_Å3_per_atom": 34.36, "magnetic_order": "none", "formation_energy_with_spin_orbit_eV_per_atom": -0.106, "band_gap_with_spin_orbit_eV": 0.0, "states_at_fermi_level_with_spin_orbit_per_eV_per_atom": 0.04, "dimensions_of_bonding": 2, "is_polar": true, "nearest_neighbours_Å": {"Bi–Sb": 2.98, "Sb–Te": 3.0, "Bi–Te": 3.04}, "neighbours": {"Bi1 and Bi2": "6 Te at 3.04 to 3.28 Å [BiTe₆ octahedron, angles 82 to 94°]", "Bi3": "3 Sb at 2.98 Å [trigonal pyramid]", "Sb1 and Sb2": "6 Te at 3.00 to 3.21 Å [SbTe₆ octahedron, angles 84 to 92°]", "Sb3": "3 Bi at 2.98 Å [trigonal pyramid]", "Te1 and Te4": "3 Bi at 3.04 to 3.05 Å", "Te2 and Te6": "3 Sb at 3.19 to 3.21 Å and 3 Bi at 3.26 to 3.28 Å", "Te3 and Te5": "3 Sb at 3.00 to 3.01 Å"}, "lowest_mixture_of_other_formulas": [{"formula": "Bi2Te3", "space_group": "R-3m", "share_of_atoms": 0.556, "formation_energy_eV_per_atom": -0.268, "structure_is_from": "the Materials Project"}, {"formula": "BiSb3Te6", "space_group": "Cm", "share_of_atoms": 0.278, "formation_energy_eV_per_atom": -0.167, "structure_is_from": "the Materials Project"}, {"formula": "Sb", "share_of_atoms": 0.167}], "energy_above_that_mixture_meV_per_atom": 51}, "notes_on_the_results": {"notes": ["DFT reaches this structure both by itself and after a learned potential has taken the relaxation's first steps. No distortion of lower symmetry was looked for, except any that an order of spins or orbitals brings, so the crystal may be unstable against one.", "The values with spin–orbit coupling rest on a further run, with no atom moved. All the others leave it out. In our tests on four compounds of Pb, formation energies lay 0.12 eV per atom below measured enthalpies on average without the coupling, and 0.03 below with it. The coupling's change in the states at the Fermi level is only rough, above all near a band's edge, since its tetrahedra aren't corrected for the bands' curvature. The states vary steeply with energy near the Fermi level, so their average can be far from the density at that level itself.", "The states at the Fermi level are averaged over about 0.1 eV. The mesh of k-points doesn't resolve so few, so they and the Sommerfeld coefficient are only rough.", "The strongest bonds, judged by their lengths, form layers, and the shortest contact between those is Sb–Te at 3.84 Å.", "No moments survive from a start with parallel spins.", "Any gap is under 0.05 eV, as the valence and conduction bands touch or nearly do.", "With spin–orbit coupling it has no gap, as the valence and conduction bands touch.", "Its bands, in r²SCAN+rVV10, touch or overlap only slightly, and that functional can close a real gap."]}, "run_times": {"relaxation_and_ground_state": ["The learned potential PET-MAD, first guess at the structure, which DFT may not use (12 atoms): 10 s on 4 vCPUs (AMD EPYC).", "r²SCAN+rVV10 single point, 4 runs (12 atoms): from 8 s (36 k-points, spin-polarised, light settings) to 19 s (27 k-points, spin-polarised) on 4 vCPUs, summing to 56 s.", "r²SCAN+rVV10 relaxation, 3 runs (12 atoms): from 13 s (144 k-points, 2 steps) to 25 s (144 k-points, 7 steps) on 16 vCPUs (AMD EPYC), summing to 57 s.", "r²SCAN+rVV10 relaxation (12 atoms, 27 k-points, 6 steps): 21 s on 4 vCPUs (AMD EPYC).", "r²SCAN+rVV10 single point with band energies, 5 runs (12 atoms, 98 k-points): from 11 s (bands at 15 k-points) to 30 s (bands at 233 k-points) on 16 vCPUs (AMD EPYC), summing to 84 s.", "r²SCAN+rVV10 single point with density of states (12 atoms, 98 k-points, 784-point k-mesh for the density of states): 32 s on 16 vCPUs (AMD EPYC).", "r²SCAN+rVV10+SOC single point with density of states (12 atoms, 98 k-points, 784-point k-mesh for the density of states): 4.8 min on 16 vCPUs (AMD EPYC).", "r²SCAN+rVV10+SOC single point with band energies (12 atoms, 98 k-points, bands at 12 k-points): 25 s on 16 vCPUs (AMD EPYC).", "Together these used 2.3 vCPU-hours."]}}